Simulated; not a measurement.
{"formula": "Cs2Li2GeO4", "space_group": "P-1", "property": "lattice thermal conductivity", "of": {"temperature_K": 300}, "method": {"name": "the phonons' Boltzmann equation with three-phonon, four-phonon and isotope scattering, and wave-like tunnelling between branches, on forces from r²SCAN", "program": "The DFT code, phono3py 4.13 and FourPhonon 1.3, with our own scripts for the force constants", "known_error": "In our test of r²SCAN near 300 K on 7 crystals with such strongly damped phonons, it was typically a factor of 1.4 from the measured value, and mostly too low."}, "notes": ["The conductivity is a mean over directions, for the perfect lattice as it is at 0 K, whether or not that survives to this temperature.", "The force constants were fitted to the forces in 142 randomly displaced supercells, with Born charges found by perturbation theory with r²SCAN.", "The strongest bonds set the cubic forces' share, which says little of a loosely held atom.", "The carriers' medians are weighted by the heat that each mode carries, and that of the free path needn't be the product of the other two. These medians follow whichever modes still carry the heat, so more scattering can raise them.", "Branches are counted from the lowest at each wavevector.", "The phonons' mesh has 405 wavevectors, and a listed mode's share of the heat is that of all its equivalent wavevectors together. The modes nearest Γ also stand for the longer waves that the mesh misses, so their shares, and those of the lowest frequencies, depend on the mesh.", "Tunnelling between branches is in the conductivity, and is left out of the shares of the heat and of the medians.", "An element's sites are numbered in the order in which the structure lists them.", "Wavevectors q are in the reciprocal axes of the conventional cell.", "The remaining notes are on the crystal's structure and ground state.", "The gap in r²SCAN is typically 20 to 30% too narrow, by our tests."], "caution": "Some of these results are doubtful; see the notes after them.", "values": {"conductivity_W_per_m_K": 1.1, "conductivity_by_axis_W_per_m_K": {"a": 1.3, "b": 1.2, "c": 0.79}, "principal_conductivities_W_per_m_K": [0.73, 1.2, 1.3], "isotopically_pure_conductivity_W_per_m_K": 1.1, "conductivity_in_100_nm_grains_W_per_m_K": 0.91, "conductivity_by_axis_within_one_100_nm_grain_W_per_m_K": {"a": 1.1, "b": 0.99, "c": 0.68}, "frequency_below_which_heat_is_carried_in_100_nm_grains_cm-1": {"50%": 37, "90%": 297}, "percent_of_heat_by_the_lowest_three_branches_in_100_nm_grains": 58, "lattice_thermal_diffusivity_mm2_per_s": 0.54, "isochoric_heat_capacity_MJ_per_m3_K": 1.97, "heat_carriers": {"median_free_path_nm": 13, "median_speed_km_per_s": 1.9, "median_lifetime_ps": 7.1, "percent_of_heat_capacity_that_carries_half_the_heat": 0.54}, "frequency_below_which_heat_is_carried_cm-1": {"50%": 34, "90%": 190}, "percent_of_heat_by_frequency_cm-1": {"0 to 50": 67, "50 to 100": 15, "100 to 150": 6, "150 to 200": 2, "200 to 250": 1, "250 to 300": 1, "300 to 350": 2, "350 to 400": 1, "400 to 450": 1, "over 450": 4}, "percent_of_heat_by_branch": {"1": 22, "2": 21, "3": 22, "4": 2, "5": 1, "6": 2, "7 to 54": 30}, "modes_that_carry_the_most_heat": [{"branch": 3, "at": "q = (1/9, 0, 0)", "equivalent_wavevectors": 2, "frequency_cm-1": 29, "speed_km_per_s": 4.0, "lifetime_ps": 19, "percent_of_heat": 4.4}, {"branch": 3, "at": "q = (0, 1/9, 0)", "equivalent_wavevectors": 2, "frequency_cm-1": 27, "speed_km_per_s": 3.9, "lifetime_ps": 20, "percent_of_heat": 4.2}, {"branch": 1, "at": "q = (0, 0, 1/5)", "equivalent_wavevectors": 2, "frequency_cm-1": 13, "speed_km_per_s": 2.6, "lifetime_ps": 25, "percent_of_heat": 2.9}, {"branch": 3, "at": "q = (0, 0, 1/5)", "equivalent_wavevectors": 2, "frequency_cm-1": 21, "speed_km_per_s": 3.2, "lifetime_ps": 17, "percent_of_heat": 2.8}, {"branch": 2, "at": "q = (1/9, 0, 0)", "equivalent_wavevectors": 2, "frequency_cm-1": 15, "speed_km_per_s": 2.2, "lifetime_ps": 34, "percent_of_heat": 2.5}, {"branch": 1, "at": "q = (1/9, 0, 0)", "equivalent_wavevectors": 2, "frequency_cm-1": 13, "speed_km_per_s": 2.1, "lifetime_ps": 30, "percent_of_heat": 1.9}, {"branch": 1, "at": "q = (0, 1/9, 0)", "equivalent_wavevectors": 2, "frequency_cm-1": 14, "speed_km_per_s": 2.2, "lifetime_ps": 28, "percent_of_heat": 1.9}, {"branch": 2, "at": "q = (0, 1/9, 0)", "equivalent_wavevectors": 2, "frequency_cm-1": 14, "speed_km_per_s": 2.3, "lifetime_ps": 22, "percent_of_heat": 1.6}], "heat_capacity_weighted_anharmonic_linewidth_percent_of_frequency": 4.4, "cubic_forces_at_classical_thermal_displacements_percent_of_harmonic": 20, "four_phonon_percent_of_heat_carrying_phonons_scattering": 12, "tunnelling_percent_of_conductivity": 23}, "structure": {"cell": {"a": 5.678, "b": 5.825, "c": 9.434, "alpha": 84.25, "beta": 76.22, "gamma": 86.99}, "sites": [["Cs", "2i", 0.0174, 0.1487, 0.2875], ["Cs", "2i", 0.2859, 0.7306, 0.016], ["Li", "2i", 0.1946, 0.5866, 0.4215], ["Li", "2i", 0.4322, 0.1835, 0.4397], ["Ge", "2i", 0.3615, 0.3182, 0.7054], ["O", "2i", 0.1426, 0.3599, 0.5958], ["O", "2i", 0.2353, 0.2006, 0.8826], ["O", "2i", 0.4063, 0.8608, 0.3988], ["O", "2i", 0.4811, 0.4291, 0.2902]], "relaxed_in": "r²SCAN", "starting_structure": "a measured one from the Crystallography Open Database"}, "ground_state": {"method": "r²SCAN", "program": "dft", "energy_above_hull_meV_per_atom": 0, "magnetic_order": "none"}, "notes_on_the_results": {"notes": ["The direction of the lowest principal value lies 9° from the normal to a and b.", "The conductivity would be 12% higher without four-phonon scattering, and unchanged in the relaxation-time approximation.", "Our own correction for the longest sound waves, which phono3py's mesh samples poorly, gives 13% of the conductivity.", "The grains' walls are taken to scatter every phonon. The conductivity in grains includes 0.25 W/(m K) of tunnelling, which was calculated again with the walls' scattering added to the modes' widths. The values by axis within one grain include tunnelling.", "Tunnelling isn't calculated again for the mean values without four-phonon scattering and with one isotope of each element, but is held at 0.25 W/(m K).", "By the fitted force constants, the lowest optical mode at Γ is 48 cm⁻¹, with 92% of its kinetic energy on Cs (65% on Cs2 and 27% on Cs1); and the lowest mode of the waves that double the cell, at q = (1/2, 1/2, 0), is 21 cm⁻¹, with 86% of its kinetic energy on Cs (84% on Cs2). Under 40 cm⁻¹ the fit can be off by tens of cm⁻¹, and can hide a weak instability. A mode can be low because its atoms are heavy, so these shares needn't show which atom is held most loosely.", "At 300 K its phonons are strongly damped. Heat then also shifts their frequencies, which is left out, and can change the value by a third or more.", "A separate calculation of its harmonic spectrum, by frozen waves, found no imaginary mode at its own wavevectors."]}, "run_times": {"this_property": ["Drawing of randomly displaced supercells: 2 s on 4 vCPUs (AMD EPYC).", "r²SCAN single point, 22 runs (54 atoms): from 12 s (3 k-points) to 19 s (4 k-points) on 4 vCPUs (AMD EPYC), summing to 5.7 min.", "r²SCAN single point, 124 runs: from 7 s (54 atoms, 6 k-points) to 20 s (90 atoms, 6 k-points) on 16 vCPUs (AMD EPYC), summing to 24 min.", "r²SCAN DFPT permittivity and Born charges with their ground state (18 atoms, 32 k-points, further k-points of its own for the field's response): 18 s on 16 vCPUs (AMD EPYC).", "phono3py and FourPhonon, phonon Boltzmann transport with three-phonon scattering and randomly sampled four-phonon processes, after a fit of force constants to given forces (18 atoms, 405 three-phonon q-points): 11 min on 16 vCPUs (AMD EPYC).", "Together these used 9.9 vCPU-hours."]}}